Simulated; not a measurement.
{"formula": "Y2ZrRu", "space_group": "Imm2", "property": "optical response and colour of a metal", "method": {"name": "r²SCAN", "program": "dft", "known_error": "In our tests on 21 metals, its reflectance near 633 nm missed the measured one by 4 percentage points in the median, but by 19 to 28 in copper, TiN and AuAl₂, and in an earlier test by 38 in VN."}, "notes": ["The spectrum is that of independent particles, without local fields or spin–orbit coupling. The free electrons' damping isn't calculated, but taken as 0.1 eV. The transitions between bands are smeared by 0.1 eV, and their lifetimes, which would smooth peaks and dips, are left out.", "A reflectance is a flat surface's at normal incidence, and the colour is that of its mirror reflection in daylight. They and ε are means over polarisations. The film is free-standing and has that mean ε, and the sunlight is AM1.5G. The sphere is far smaller than the wavelength, and a value for a range is a mean over photon energy.", "The lowest plasmon is taken as the first energy at which ε₁ rises through zero with an ε₂ under 2, or under 5 if that zero is sharp. The strongest peak of energy loss can lie far higher. Over 8 eV ε₁ often grazes zero, so the plasmon can be many eV wide, and another zero could have counted. Its energy hasn't been tested against measurement."], "values": {"unscreened_plasma_energy_of_free_electrons_eV": 3.54, "least_unscreened_plasma_energy_over_polarisations_eV": 3.26, "polarisation_of_plasmon_and_onset": "along b", "lowest_plasmon_eV": 9.08, "interband_onset_eV": null, "reflectance_percent": {"450 nm": 50, "550 nm": 51, "633 nm": 52, "650 nm": 53}, "permittivity_at_633_nm": {"ε1": 0.42, "ε2": 19}, "interband_ε2": {"0.5 eV": 48, "0.75 eV": 48, "1 eV": 37, "1.25 eV": 28, "1.5 eV": 24, "2 eV": 18, "3 eV": 14, "5 eV": 8.5}, "colour_CIELAB": {"L*": 77, "a*": 1, "b*": 1, "C*": 1}, "sunlight_absorbed_by_an_opaque_piece_percent": 43, "daylight_through_a_10_nm_film_percent": 25, "width_of_hyperbolic_range_eV": 0.0, "absorption_of_a_small_sphere_in_water_um2_per_um3": {"400 to 700 nm": 16, "700 to 1350 nm": 5.4}, "mean_interband_ε2_from_800_to_2500_nm": 36}, "structure": {"cell": {"a": 3.506, "b": 5.241, "c": 10.519}, "sites": [["Y", "2a", 0, 0, 0], ["Y", "2b", 0, 0.5, 0.2035], ["Zr", "2a", 0, 0, 0.4002], ["Ru", "2b", 0, 0.5, 0.7185]], "relaxed_in": "r²SCAN", "starting_structure": "a calculated one from the Alexandria database"}, "ground_state": {"method": "r²SCAN", "program": "dft", "energy_above_hull_meV_per_atom": 116, "magnetic_order": "none"}, "notes_on_the_results": {"notes": ["The free electrons' plasma energy is 3.54 eV (3.3 along a, 3.9 along b and 3.4 along c). The plasmon is given for light polarised along b, where the crystal conducts best. That polarisation's ε₁ first rises through zero at 0.59 eV, but with an ε₂ of 41 that is too damped to count as a plasmon. The lowest zero that is sharp, or has little loss, is the plasmon at 9.08 eV.", "For light polarised along b, the ε₂ of the transitions between bands is already over 1 at 0.3 eV, the lowest energy that is looked at, so no onset is given. A clear window, in which it stays under 1 just above the plasmon, is looked for only where the plasmon lies under 5 eV.", "At 633 nm, by axis, ε is 2.6 + 18i along a, −2.2 + 15i along b and 0.87 + 22i along c. Depending on the polarisation, it reflects 50% along a, 52% along b and 55% along c, a contrast of 5 points.", "The absorption of a small sphere of it in water has no strong, clear peak between 0.5 and 5 eV, but rises to 64 μm² per μm³ by 5 eV. The sphere's plasmon needs ε₁ near −3.5 and a small ε₂.", "From 1.07 eV to 2.40 eV, ε₁ is negative for one polarisation and positive for another, and that is the widest of several such stretches. But to count as hyperbolic it has to be larger in size than ε₂ in both, and no such range is 0.05 eV wide. Within that stretch it comes nearest at 1.42 eV, where ε is −2.5 + 24i along a, −7.1 + 26i along b and 6.3 + 25i along c."]}, "run_times": {"this_property": ["r²SCAN single point with independent-particle optics (4 atoms, 576 k-points, 74 bands, k·p interpolation between the k-points): 54 s on 4 vCPUs (AMD EPYC)."]}}